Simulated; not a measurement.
{"formula": "Yb2CuGe4O12", "space_group": "P-1", "property": "lattice thermal conductivity", "of": {"temperature_K": 300}, "method": {"name": "the phonons' Boltzmann equation with three-phonon, four-phonon and isotope scattering but none by spins, and wave-like tunnelling between branches, on forces from r²SCAN", "program": "The DFT code, phono3py 4.13 and FourPhonon 1.3, with our own scripts for the force constants", "known_error": "In our test of r²SCAN near 300 K on 44 crystals that are bonded in three dimensions, it lay typically 13% above single crystals' measured values and 50% above polycrystals', and one in ten was off by a factor of 2. None of those was a metal or a magnet, or held hydrogen."}, "notes": ["The crystal is taken as perfectly ordered, and any mixing of its elements on one kind of site, as in a solid solution, would usually lower the conductivity, and greatly if their masses differ widely.", "The conductivity is a mean over directions, for the perfect lattice as it is at 0 K, whether or not that survives to this temperature.", "The force constants were fitted to the forces in 142 randomly displaced supercells, with Born charges found by perturbation theory with PBEsol+U, on the crystal as relaxed in that, with a U of 7 eV on Cu and 5.4 eV on Yb.", "The forces are those of the ferrimagnetic state that was calculated, at 0 K. Heat that the spins carry is left out, and so is their scattering of phonons. That scattering would lower the lattice's part, above all where the spins are disordered. In our test at 300 K, MnF₂, MnO and MnTe, and NiO and Fe₂O₃ with a U, came out at 0.7 to 1.4 times their measured conductivities, but Cr₂O₃ at 3.4 times.", "The strongest bonds set the cubic forces' share, which says little of a loosely held atom.", "The carriers' medians are weighted by the heat that each mode carries, and that of the free path needn't be the product of the other two. These medians follow whichever modes still carry the heat, so more scattering can raise them.", "Branches are counted from the lowest at each wavevector.", "The phonons' mesh has 315 wavevectors, and a listed mode's share of the heat is that of all its equivalent wavevectors together. The modes nearest Γ also stand for the longer waves that the mesh misses, so their shares, and those of the lowest frequencies, depend on the mesh.", "Tunnelling between branches is in the conductivity, and is left out of the shares of the heat and of the medians.", "An element's sites are numbered in the order in which the structure lists them.", "The heat capacity and the diffusivity too are the vibrations' alone.", "Wavevectors q are in the reciprocal axes of the conventional cell.", "The values leave out spin–orbit coupling.", "The remaining notes are on the crystal's structure and ground state.", "r²SCAN binds trivalent Yb too weakly, by about 0.6 eV for each Yb atom beyond its usual error, and divalent YbCl₂ by 0.4, in our tests against measurement. It also puts Yb's filled 4f levels too high, which narrows the gap of a compound of divalent Yb or closes it. r²SCAN binds monovalent Cu in oxides too weakly against divalent Cu and the metal, by about 0.1 eV for each Cu atom in our test against measurement. So it makes Cu₂O unstable against CuO and Cu, though the real one is stable.", "Beside the open 4f shell of trivalent Ce, Eu or Yb, the gap in r²SCAN usually opens at the 4f levels, and was 4 to 8 times too narrow in our tests on five oxides.", "r²SCAN can choose the wrong magnetic order, or give one to a crystal that really has none."], "caution": "Some of these results are doubtful; see the notes after them.", "values": {"conductivity_W_per_m_K": 4.2, "conductivity_by_axis_W_per_m_K": {"a": 3.9, "b": 4.2, "c": 4.0}, "principal_conductivities_W_per_m_K": [3.4, 4.4, 4.8], "isotopically_pure_conductivity_W_per_m_K": 4.2, "conductivity_in_100_nm_grains_W_per_m_K": 3.0, "conductivity_by_axis_within_one_100_nm_grain_W_per_m_K": {"a": 2.9, "b": 3.1, "c": 2.9}, "frequency_below_which_heat_is_carried_in_100_nm_grains_cm-1": {"50%": 65, "90%": 236}, "percent_of_heat_by_the_lowest_three_branches_in_100_nm_grains": 65, "lattice_thermal_diffusivity_mm2_per_s": 1.8, "isochoric_heat_capacity_MJ_per_m3_K": 2.37, "heat_carriers": {"median_free_path_nm": 31, "median_speed_km_per_s": 2.6, "median_lifetime_ps": 12, "percent_of_heat_capacity_that_carries_half_the_heat": 0.84}, "frequency_below_which_heat_is_carried_cm-1": {"50%": 52, "90%": 176}, "percent_of_heat_by_frequency_cm-1": {"0 to 50": 47, "50 to 100": 32, "100 to 150": 9, "150 to 200": 4, "200 to 250": 3, "250 to 300": 2, "over 300": 4}, "percent_of_heat_by_branch": {"1": 26, "2": 28, "3": 21, "4": 2, "5": 2, "6": 2, "7 to 57": 20}, "modes_that_carry_the_most_heat": [{"branch": 3, "at": "q = (0, 1/7, 0)", "equivalent_wavevectors": 2, "frequency_cm-1": 42, "speed_km_per_s": 5.7, "lifetime_ps": 29, "percent_of_heat": 4.2}, {"branch": 3, "at": "q = (1/9, 0, 0)", "equivalent_wavevectors": 2, "frequency_cm-1": 39, "speed_km_per_s": 5.0, "lifetime_ps": 28, "percent_of_heat": 3.4}, {"branch": 1, "at": "q = (0, 1/7, 0)", "equivalent_wavevectors": 2, "frequency_cm-1": 17, "speed_km_per_s": 2.3, "lifetime_ps": 100, "percent_of_heat": 2.4}, {"branch": 2, "at": "q = (0, 0, 1/5)", "equivalent_wavevectors": 2, "frequency_cm-1": 30, "speed_km_per_s": 3.1, "lifetime_ps": 44, "percent_of_heat": 2.3}, {"branch": 2, "at": "q = (1/9, 0, 0)", "equivalent_wavevectors": 2, "frequency_cm-1": 24, "speed_km_per_s": 3.2, "lifetime_ps": 46, "percent_of_heat": 2.2}, {"branch": 3, "at": "q = (0, 1/7, 1/5)", "equivalent_wavevectors": 2, "frequency_cm-1": 44, "speed_km_per_s": 5.0, "lifetime_ps": 16, "percent_of_heat": 2.2}, {"branch": 3, "at": "q = (0, 0, 1/5)", "equivalent_wavevectors": 2, "frequency_cm-1": 53, "speed_km_per_s": 5.4, "lifetime_ps": 13, "percent_of_heat": 2.1}, {"branch": 1, "at": "q = (1/9, 1/7, 1/5)", "equivalent_wavevectors": 2, "frequency_cm-1": 28, "speed_km_per_s": 2.8, "lifetime_ps": 45, "percent_of_heat": 1.7}], "heat_capacity_weighted_anharmonic_linewidth_percent_of_frequency": 1.9, "cubic_forces_at_classical_thermal_displacements_percent_of_harmonic": 15, "four_phonon_percent_of_heat_carrying_phonons_scattering": 12, "tunnelling_percent_of_conductivity": 8}, "structure": {"cell": {"a": 4.934, "b": 7.105, "c": 7.798, "alpha": 66.87, "beta": 87.61, "gamma": 77.63}, "sites": [["Yb", "2i", 0.0458, 0.7695, 0.4528], ["Cu", "1a", 0, 0, 0], ["Ge", "2i", 0.4206, 0.382, 0.7904], ["Ge", "2i", 0.4616, 0.1639, 0.2235], ["O", "2i", 0.2505, 0.0142, 0.7973], ["O", "2i", 0.2234, 0.4241, 0.5955], ["O", "2i", 0.2494, 0.7709, 0.1949], ["O", "2i", 0.2681, 0.3016, 0.008], ["O", "2i", 0.2258, 0.0661, 0.3891], ["O", "2i", 0.4024, 0.6587, 0.7141]], "relaxed_in": "r²SCAN", "starting_structure": "a calculated one from the Materials Project"}, "ground_state": {"method": "r²SCAN", "program": "dft", "energy_above_hull_meV_per_atom": 46, "magnetic_order": "ferrimagnetic", "kind_of_order_is_decided_in_this_method": false}, "notes_on_the_results": {"notes": ["The direction of the lowest principal value lies 45° from a.", "The conductivity would be 15% higher without four-phonon scattering, and unchanged in the relaxation-time approximation.", "Our own correction for the longest sound waves, which phono3py's mesh samples poorly, gives 15% of the conductivity.", "The grains' walls are taken to scatter every phonon. The conductivity in grains includes 0.36 W/(m K) of tunnelling, which was calculated again with the walls' scattering added to the modes' widths. The values by axis within one grain include tunnelling.", "Tunnelling isn't calculated again for the mean values without four-phonon scattering and with one isotope of each element, but is held at 0.35 W/(m K).", "By the fitted force constants, the lowest optical mode at Γ is 80 cm⁻¹, with 51% of its kinetic energy on Yb, 32% on Ge (21% on Ge1 and 11% on Ge2) and 17% on O; and the lowest mode of the waves that double the cell, at q = (0, 1/2, 0), is 44 cm⁻¹, with 42% of its kinetic energy on Yb, 28% on Ge (15% on Ge2 and 12% on Ge1), 20% on O and 11% on Cu. A mode can be low because its atoms are heavy, so these shares needn't show which atom is held most loosely.", "The fitted force constants give no imaginary phonon.", "Its stability wasn't tested further by a spectrum from frozen waves.", "The remaining notes are on the crystal's structure and ground state.", "The magnetic order is undecided, since the lowest states are too close to rank with confidence."]}, "run_times": {"this_property": ["Drawing of randomly displaced supercells: 3 s on 4 vCPUs (Intel Xeon).", "r²SCAN single point, 146 runs (spin-polarised): from 31 s (76 atoms, 6 k-points) to 5.0 min (95 atoms, 9 k-points) on 16 vCPUs, summing to 4.6 h.", "PBEsol+U single point, 4 runs (19 atoms, spin-polarised): from 21 s (24 k-points, light settings) to 4.2 min (45 k-points) on 4 vCPUs (Intel Xeon), summing to 7.3 min.", "PBEsol+U single point (19 atoms, 160 k-points, spin-polarised): 2.8 min on 16 vCPUs (Intel Xeon).", "PBEsol+U search for the lowest filling of the orbitals, 2 runs (19 atoms, 12 k-points, spin-polarised, light settings): 22 s to 6.0 min each on 4 vCPUs (Intel Xeon).", "PBEsol+U relaxation (19 atoms, 45 k-points, spin-polarised, 8 steps): 3.2 min on 16 vCPUs (Intel Xeon).", "PBEsol+U single point with band energies, 2 runs (19 atoms, 160 k-points, spin-polarised): 92 s (bands at 30 k-points) and 1.9 min (bands at 161 k-points) on 16 vCPUs (Intel Xeon).", "PBEsol+U DFPT permittivity and Born charges with their ground state (19 atoms, 72 k-points, 288-point k-mesh for the field's response in a reduced basis, spin-polarised): 3.6 min on 32 vCPUs (AMD EPYC).", "phono3py and FourPhonon, phonon Boltzmann transport with three-phonon scattering and randomly sampled four-phonon processes, after a fit of force constants to given forces (19 atoms, 315 three-phonon q-points): 14 min on 16 vCPUs (AMD EPYC).", "Together these used 82 vCPU-hours."]}}